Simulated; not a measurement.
{"formula": "Cs2CoNbS4", "space_group": "P-1", "property": "refractive index and optical absorption", "method": {"name": "r²SCAN+rVV10 by independent particles, moved to HSE06's gap, without excitons, local fields, phonons or spin–orbit coupling", "program": "dft", "known_error": "We have no test on magnets, and in our tests on 54 other crystals with direct gaps over 1.2 eV, it missed the refractive index measured below the gap by 3% on average."}, "notes": ["HSE06 can open a false gap in a magnetic chalcogenide, pnictide or intermetallic compound of V, Cr, Fe, Co or Ni that is really a metal, or make a real gap far too wide: in one of our tests three times the measured one.", "The onsets share the error of HSE06's gap. In our tests on 44 magnetic insulators of 3d metals, HSE06 missed the measured gap, mostly an edge of absorption, by 0.7 eV on average, and was usually too wide.", "Coordinates of k are in the reciprocal axes of the conventional cell.", "The remaining notes are on the crystal's structure and ground state.", "Without a U, the gap in r²SCAN+rVV10 of a compound with moments on an open d shell can be several times too narrow.", "r²SCAN+rVV10 can choose the wrong magnetic order, or give one to a crystal that really has none."], "caution": "Some of these results are doubtful; see the notes after them.", "structure": {"cell": {"a": 7.501, "b": 10.899, "c": 12.653, "alpha": 99.61, "beta": 94.67, "gamma": 107.91}, "sites": [["Cs", "2i", 0.0204, 0.2707, 0.1035], ["Cs", "2i", 0.1457, 0.8998, 0.6031], ["Cs", "2i", 0.3437, 0.5949, 0.3959], ["Cs", "2i", 0.4693, 0.2198, 0.897], ["Co", "2i", 0.1956, 0.4414, 0.7663], ["Co", "2i", 0.3205, 0.0639, 0.2663], ["Nb", "2i", 0.064, 0.8108, 0.2498], ["Nb", "2i", 0.4392, 0.688, 0.7496], ["S", "2i", 0.0342, 0.964, 0.1519], ["S", "2i", 0.0508, 0.6161, 0.1397], ["S", "2i", 0.1455, 0.5788, 0.6526], ["S", "2i", 0.1837, 0.2471, 0.6535], ["S", "2i", 0.3312, 0.2615, 0.3616], ["S", "2i", 0.3511, 0.9118, 0.36], ["S", "2i", 0.4516, 0.8882, 0.8473], ["S", "2i", 0.4869, 0.5482, 0.8593]], "relaxed_in": "r²SCAN+rVV10", "starting_structure": "a calculated one from the Alexandria database"}, "values": {"refractive_index_at_long_wavelengths": 2.12, "electronic_permittivity": 4.51, "refractive_index_at_589_nm": 2.23, "refractive_index_at_589_nm_by_polarisation": {"nearly perpendicular to the ab plane": 2.08, "at 22° from a": 2.12, "at 40° from b": 2.5}, "birefringence_at_long_wavelengths": 0.321, "birefringence_at_589_nm": 0.419, "abbe_number": null, "onset_of_direct_absorption_at_1_per_μm_eV": 2.53, "onset_above_band_gap_eV": 0.06, "onset_of_direct_absorption_at_10_per_μm_eV": 3.93, "direct_absorption_at_589_nm_per_μm": 0, "efficiency_of_an_ideal_solar_cell_0.5_μm_thick_by_direct_absorption_percent": 10.5}, "ground_state": {"method": "r²SCAN+rVV10", "program": "dft", "energy_above_hull_meV_per_atom": 0, "magnetic_order": "ferromagnetic", "kind_of_order_is_decided_in_this_method": false}, "notes_on_the_results": {"notes": ["Every transition is moved up by 1.43 eV, which makes the least direct gap 2.47 eV, as in HSE06. That is also its band gap, to within 0.02 eV.", "The transition across r²SCAN+rVV10's least direct gap, at a point near k = (−0.27, 0.24, 0.22), is weak: its Kane energy 2|p|²/m is 0.02 eV, as a mean over polarisations. The first transition at that point whose mean Kane energy is 1 eV or more lies 1.64 eV higher.", "Some polarisation reaches 1 per μm at 2.49 eV, and each has done so by 2.82 eV. But they don't all reach it at once until 3.15 eV.", "Up to 9 eV, the mean ε₂, smoothed by 0.1 eV, has peaks of 1.1 at 3.4 eV, 4.7 at 4.9 eV, 4.7 at 5.4 eV and 5.3 at 6.9 eV.", "The mean index rises by 0.1323 from 656 to 486 nm, for an Abbe number of 9.3, which doesn't count, since the crystal absorbs at or near those wavelengths.", "The mean indices, the absorption, its onsets and the efficiency are from n and k averaged over the three principal polarisations, whose permittivities are the eigenvalues of the complex tensor. The electronic permittivity is the mean of those eigenvalues in the static limit, and so needn't be the mean index squared.", "Sunlight (AM1.5G) offers 6.7 mA/cm² above the band gap of 2.46 eV, of which a film 500 nm thick on a mirror, with no reflection at its front, absorbs 5.3. With only the radiative loss of a perfect absorber with that gap, a film's efficiency would be 10.5%. That is as uncertain as the absorption near the edge.", "The shift exceeds the gap that it corrects, so the strength of the absorption near the edge is uncertain. Where that absorption is strong, the index is uncertain too, even at long wavelengths. In a magnet one shift for all transitions is crude, and those within an ion's own shell, which colour many such crystals, are missing.", "The remaining notes are on the crystal's structure and ground state.", "The crystal's relaxation began in space group Fddd with 16 atoms in the primitive cell, and didn't keep that symmetry.", "The magnetic order is undecided, since the lowest states are too close to rank with confidence."]}, "run_times": {"this_property": ["HSE06 single point with band energies (32 atoms, 6 k-points, bands at 8 k-points, spin-polarised): 2.1 min on 32 vCPUs (Intel Xeon).", "r²SCAN+rVV10 single point with independent-particle optics (32 atoms, 60 k-points, 356 bands, k·p interpolation between the k-points, spin-polarised): 11 min on 16 vCPUs (Intel Xeon).", "r²SCAN+rVV10 single point with independent-particle optics (32 atoms, 60 k-points, 1 k-point for the optics, 90 empty bands, spin-polarised): 11 min on 16 vCPUs (Intel Xeon).", "Together these used 7.0 vCPU-hours."]}}